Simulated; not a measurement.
{"material": "amorphous SiO₂/largely crystalline HfO₂ with an oxide layer of 50% Ca and 50% Zr", "family": "dipole layers between amorphous silica and largely crystalline hafnia", "design": {"dopant": "Zr", "codopant": "Ca", "share": 50}, "added_cations_1e14_per_cm2": {"Ca": 3.63, "Zr": 3.63}, "method": "Learned potentials made this structure. NEP89 quenched the two films, and PET-MAD relaxed them, and then, with every mass set to 25 u, melted the middle of the stack at 5000 K, held it at 3200 K for 4.5 ps, cooled it to 1400 K in 9 ps and then to 100 K, and relaxed it. r²SCAN at 500 eV (PAW, Γ point, dipole correction) then relaxed it for up to 12 steps, towards 0.12 eV/Å. Atoms tagged 0 stayed where the potentials put them, and those tagged 2 moved as one body. The undoped stacks' and crystalline oxides' values were calculated beforehand in the DFT code, with the same PAW files. A threshold shift is the vacuum step of a blank, which is the same stack with a layer of HfO₂, less this stack's.", "check_against_measurements": "This method missed its check: for six elements, differences between mean shifts were 0.32 V off, where 0.25 was allowed and predicting no change gives 0.44. That supports a large change's direction, and not its size. The other quantities are unchecked. No measured shift was compared for Ca. No measured shift was compared for Zr.", "limits": "There is no silicon channel, gate metal or fixed charge, and the layer was put at the interface by hand. The potentials have no explicit long-range electrostatics. PET-MAD's energies favour large dipoles more than r²SCAN's do, so it probably exaggerates differences between layers. The slab's free faces can set its gap. The melt's height is fixed by an assumed volume for each oxide, which the added thickness mostly repeats.", "note": "This is one small glass. Its step scatters from glass to glass by 0.6 to 1.2 V, depending on the layer, so only the mean of many is a prediction. A state's shares are as the DFT code divides it among the atoms, and another division would give other shares.", "zero_of_the_shifts": "The blank only adds HfO₂ to HfO₂, which should shift nothing, yet its vacuum step lies 0.26 ± 0.05 V from that of the stack with no layer, for an unknown cause. So the zero of these shifts is unsure by about that much, and those from the blank were mostly more negative than the measured ones.", "threshold_shift_of_all_cells_V": {"mean": -0.482, "standard_error": 0.075, "cells": 127, "mean_from_the_stack_with_no_layer": -0.213}, "r2SCAN": {"vacuum_step_hafnia_less_silica_eV": 0.766, "slab_gap_eV": 3.243, "highest_filled_state_shares": {"Si": 0.0, "O": 0.95, "Hf": 0.05, "Ca": 0.0, "Zr": 0.0}, "lowest_empty_state_shares": {"Si": 0.04, "O": 0.41, "Hf": 0.05, "Ca": 0.03, "Zr": 0.47}, "threshold_shift_V": -2.618, "largest_force_left_eV_per_angstrom": 0.098, "dopants": {"Ca": {"effective_coordination_number": 3.58, "oxygen_bond_angstrom": 2.264, "share_of_its_oxygens_on_Si": 0.69, "share_of_its_oxygens_on_Hf": 0.38}, "Zr": {"effective_coordination_number": 4.91, "oxygen_bond_angstrom": 2.085, "share_of_its_oxygens_on_Si": 0.35, "share_of_its_oxygens_on_Hf": 0.59}}, "Si_O_Si_bridges": 42, "oxygens_on_one_Si": 12, "O_O_bonds": 0}, "structure_from_the_learned_potentials": {"cell_angstrom": [10.5, 10.5, 29.0], "elements": "Si Si Si O O O O O Si O O O O O O O O O Si O Si O O O Si O O O O O Si O Si O O Si Si O Si Si Si O O O Si O O O Si O O Si O Si Si O O O O O O O O Si O O O Si Si O Si Si Hf O O Hf Hf O Hf O O O O O O Hf O Hf O Hf Hf O O Hf Hf O O O O Hf O O Hf O O O O Hf Hf Hf O Hf O O O O O Hf O O O O O Hf O Hf Hf O Hf O O O Hf O Hf O O O O O Hf O O O O O O O O O Ca O O O Ca Zr Zr Zr Ca O O Ca O Zr", "tags": "10100011001001011011010010101011010110001111011001101101000110010101100012212221222112122222121212221112112111221111212111212122111122222121112111111111111111111111", "positions_angstrom": [[5.089, 9.515, 10.79], [5.356, 6.507, 6.064], [5.486, 1.666, 9.382], [4.18, 5.397, 5.903], [1.628, 4.806, 5.831], [1.114, 8.47, 7.998], [4.923, 2.669, 10.501], [4.764, 4.282, 12.628], [8.049, 5.33, 6.275], [6.78, 2.412, 8.728], [2.662, 2.988, 11.784], [6.089, 2.103, 6.212], [2.906, 4.525, 8.127], [6.06, 0.346, 14.62], [0.042, 10.028, 6.199], [9.982, 1.178, 13.143], [4.498, 7.004, 12.645], [6.75, 5.894, 5.47], [3.225, 5.536, 9.414], [5.608, 9.675, 12.336], [1.043, 8.726, 6.405], [5.554, 8.172, 9.97], [2.514, 9.02, 5.846], [9.442, 9.755, 8.532], [0.401, 1.644, 9.725], [4.476, 9.098, 7.75], [3.491, 9.581, 10.682], [7.927, 3.803, 6.784], [4.804, 1.69, 12.906], [8.487, 1.21, 6.981], [1.45, 3.911, 11.191], [1.649, 0.86, 10.344], [0.017, 8.71, 9.155], [0.872, 4.972, 14.847], [3.513, 2.834, 6.19], [4.262, 2.915, 11.965], [8.975, 0.553, 12.017], [0.571, 7.324, 5.745], [4.574, 1.642, 6.563], [4.758, 7.742, 8.584], [7.825, 5.475, 13.434], [9.48, 1.334, 10.564], [5.844, 0.258, 10.067], [6.146, 2.542, 16.315], [0.358, 5.767, 6.184], [0.665, 3.211, 9.936], [0.852, 8.97, 10.504], [5.62, 6.753, 7.646], [9.351, 6.058, 8.71], [2.049, 5.274, 10.523], [8.831, 5.186, 9.915], [4.083, 9.208, 6.169], [4.614, 5.476, 10.334], [8.256, 5.547, 16.183], [9.804, 0.37, 7.403], [9.611, 7.452, 9.501], [4.896, 7.964, 5.444], [0.142, 5.61, 7.805], [4.504, 1.344, 8.168], [7.438, 1.212, 12.341], [1.228, 6.545, 17.256], [0.369, 1.413, 8.108], [4.37, 0.25, 5.745], [5.074, 5.737, 11.935], [9.456, 5.36, 5.449], [9.379, 6.76, 16.225], [3.315, 7.041, 8.75], [1.977, 9.97, 11.108], [6.064, 0.616, 13.037], [8.207, 6.273, 7.596], [3.06, 4.377, 6.504], [7.349, 2.369, 7.192], [6.046, 7.724, 17.874], [9.754, 5.234, 23.499], [6.257, 8.041, 23.555], [0.754, 7.0, 15.302], [1.007, 9.192, 23.124], [9.756, 10.484, 23.5], [8.005, 3.942, 23.128], [2.764, 9.171, 19.729], [1.006, 7.722, 21.733], [1.004, 5.198, 21.541], [2.754, 5.234, 23.495], [7.209, 5.644, 14.93], [8.215, 0.898, 17.64], [2.756, 1.358, 22.025], [0.988, 1.243, 18.014], [8.008, 9.191, 23.128], [6.253, 2.792, 23.556], [6.255, 1.355, 22.03], [1.005, 3.942, 23.123], [8.003, 2.471, 21.742], [8.52, 3.397, 18.526], [2.756, 6.608, 22.025], [8.12, 10.172, 19.412], [4.514, 10.448, 21.542], [6.323, 1.114, 19.753], [2.757, 8.044, 23.55], [4.511, 5.198, 21.543], [4.506, 3.942, 23.126], [2.949, 3.746, 19.945], [2.892, 6.515, 19.857], [0.946, 10.298, 19.482], [8.006, 7.721, 21.739], [3.819, 4.006, 17.607], [7.423, 5.848, 17.545], [8.005, 5.195, 21.545], [2.757, 7.733, 18.297], [7.779, 5.086, 19.478], [2.637, 2.559, 18.49], [4.508, 7.722, 21.737], [9.753, 1.356, 22.028], [0.987, 8.877, 17.948], [8.188, 8.628, 17.849], [4.279, 1.309, 17.771], [6.077, 3.875, 19.302], [8.005, 10.446, 21.546], [6.726, 2.345, 18.165], [6.255, 5.232, 23.502], [9.785, 9.007, 19.766], [6.228, 6.406, 19.819], [3.323, 3.248, 15.156], [1.004, 10.447, 21.541], [10.04, 2.507, 17.405], [9.759, 8.044, 23.551], [4.465, 10.305, 19.346], [4.509, 9.192, 23.126], [1.003, 2.471, 21.734], [9.899, 7.608, 18.25], [4.305, 8.975, 17.753], [2.758, 6.787, 15.272], [9.475, 6.252, 19.626], [6.257, 6.606, 22.029], [4.506, 2.473, 21.736], [9.755, 6.607, 22.027], [6.256, 10.482, 23.504], [2.757, 10.485, 23.494], [9.712, 1.042, 19.906], [2.754, 2.794, 23.549], [6.227, 9.166, 19.36], [4.337, 5.077, 19.401], [2.758, 1.089, 19.915], [9.756, 2.794, 23.553], [0.365, 8.981, 14.996], [4.377, 6.451, 17.754], [6.238, 8.237, 15.987], [9.071, 4.113, 16.021], [0.312, 3.971, 12.312], [8.807, 9.508, 11.87], [0.043, 1.919, 15.471], [8.578, 3.474, 11.071], [6.77, 5.764, 12.155], [1.193, 3.699, 17.396], [8.309, 3.91, 13.304], [4.503, 8.212, 14.529], [4.458, 1.694, 15.658], [2.639, 4.821, 16.197], [1.101, 0.208, 14.433], [7.81, 9.75, 15.875], [2.92, 0.342, 15.178], [1.863, 10.078, 12.688], [8.323, 7.455, 11.395], [9.06, 6.469, 13.24], [10.124, 3.509, 14.208]]}, "structure_after_r2SCAN": {"cell_angstrom": [10.5, 10.5, 29.0], "elements": "Si Si Si O O O O O Si O O O O O O O O O Si O Si O O O Si O O O O O Si O Si O O Si Si O Si Si Si O O O Si O O O Si O O Si O Si Si O O O O O O O O Si O O O Si Si O Si Si Hf O O Hf Hf O Hf O O O O O O Hf O Hf O Hf Hf O O Hf Hf O O O O Hf O O Hf O O O O Hf Hf Hf O Hf O O O O O Hf O O O O O Hf O Hf Hf O Hf O O O Hf O Hf O O O O O Hf O O O O O O O O O Ca O O O Ca Zr Zr Zr Ca O O Ca O Zr", "tags": "10100011001001011011010010101011010110001111011001101101000110010101100012212221222112122222121212221112112111221111212111212122111122222121112111111111111111111111", "positions_angstrom": [[5.046, 9.514, 10.776], [5.356, 6.507, 6.064], [5.48, 1.655, 9.385], [4.18, 5.397, 5.903], [1.628, 4.806, 5.831], [1.114, 8.47, 7.998], [4.951, 2.668, 10.498], [4.792, 4.293, 12.596], [8.049, 5.33, 6.275], [6.78, 2.412, 8.728], [2.642, 3.07, 11.692], [6.089, 2.103, 6.212], [2.906, 4.525, 8.127], [5.974, 0.352, 14.553], [0.042, 10.028, 6.199], [9.922, 1.154, 13.007], [4.392, 7.017, 12.528], [6.75, 5.894, 5.47], [3.16, 5.543, 9.418], [5.586, 9.676, 12.292], [1.043, 8.726, 6.405], [5.526, 8.167, 9.967], [2.514, 9.02, 5.846], [9.442, 9.755, 8.532], [0.382, 1.665, 9.72], [4.476, 9.098, 7.75], [3.449, 9.616, 10.696], [7.927, 3.803, 6.784], [4.7, 1.68, 12.855], [8.487, 1.21, 6.981], [1.351, 3.932, 11.167], [1.57, 0.845, 10.394], [0.017, 8.71, 9.155], [0.438, 4.692, 14.735], [3.513, 2.834, 6.19], [4.219, 2.952, 11.932], [8.899, 0.556, 11.905], [0.571, 7.324, 5.745], [4.574, 1.642, 6.563], [4.758, 7.742, 8.584], [7.72, 5.419, 13.276], [9.411, 1.356, 10.467], [5.827, 0.229, 10.018], [5.732, 2.606, 16.044], [0.358, 5.767, 6.184], [0.687, 3.223, 9.843], [0.849, 8.924, 10.501], [5.62, 6.753, 7.646], [9.351, 6.058, 8.71], [1.95, 5.32, 10.497], [8.83, 5.191, 9.91], [4.083, 9.208, 6.169], [4.558, 5.429, 10.292], [7.891, 5.281, 15.99], [9.804, 0.37, 7.403], [9.593, 7.459, 9.471], [4.896, 7.964, 5.444], [0.142, 5.61, 7.805], [4.504, 1.344, 8.168], [7.365, 1.205, 12.255], [0.894, 6.342, 16.927], [0.369, 1.413, 8.108], [4.37, 0.25, 5.745], [5.026, 5.751, 11.875], [9.456, 5.36, 5.449], [9.021, 6.486, 16.062], [3.315, 7.041, 8.75], [1.924, 9.956, 11.154], [5.993, 0.622, 12.993], [8.207, 6.273, 7.596], [3.06, 4.377, 6.504], [7.349, 2.369, 7.192], [5.67, 7.528, 17.594], [9.364, 5.084, 23.194], [5.868, 7.891, 23.25], [0.251, 6.777, 14.909], [0.618, 9.042, 22.819], [9.366, 10.334, 23.196], [7.615, 3.792, 22.824], [2.41, 8.981, 19.445], [0.616, 7.572, 21.428], [0.615, 5.048, 21.236], [2.365, 5.085, 23.19], [6.949, 5.519, 14.679], [7.744, 0.702, 17.356], [2.366, 1.209, 21.72], [0.734, 0.93, 17.687], [7.618, 9.041, 22.823], [5.863, 2.642, 23.251], [5.865, 1.205, 21.725], [0.616, 3.792, 22.818], [7.614, 2.321, 21.437], [8.062, 3.189, 18.32], [2.367, 6.458, 21.72], [7.713, 9.986, 19.119], [4.124, 10.298, 21.238], [5.948, 0.921, 19.504], [2.367, 7.895, 23.246], [4.122, 5.049, 21.238], [4.116, 3.792, 22.821], [2.567, 3.562, 19.68], [2.502, 6.336, 19.547], [0.625, 10.074, 19.193], [7.617, 7.571, 21.434], [3.398, 3.818, 17.317], [6.99, 5.62, 17.284], [7.615, 5.045, 21.24], [2.386, 7.551, 18.003], [7.367, 4.885, 19.213], [2.258, 2.387, 18.226], [4.119, 7.573, 21.432], [9.364, 1.206, 21.723], [0.621, 8.656, 17.685], [7.814, 8.409, 17.596], [4.074, 1.197, 17.548], [5.648, 3.692, 19.047], [7.615, 10.296, 21.241], [6.242, 2.172, 17.894], [5.866, 5.082, 23.197], [9.405, 8.872, 19.481], [5.814, 6.233, 19.509], [2.793, 3.011, 14.916], [0.614, 10.298, 21.236], [9.618, 2.137, 17.409], [9.369, 7.894, 23.246], [4.108, 10.132, 19.069], [4.12, 9.042, 22.821], [0.614, 2.321, 21.429], [9.535, 7.408, 17.996], [3.932, 8.793, 17.46], [2.245, 6.563, 14.838], [9.064, 6.077, 19.352], [5.868, 6.456, 21.724], [4.117, 2.323, 21.431], [9.365, 6.457, 21.722], [5.867, 10.332, 23.199], [2.368, 10.335, 23.189], [9.368, 0.975, 19.442], [2.364, 2.644, 23.244], [5.857, 8.982, 19.065], [3.932, 4.902, 19.11], [2.406, 0.901, 19.619], [9.366, 2.644, 23.248], [-0.016, 8.814, 14.799], [3.97, 6.259, 17.399], [5.884, 8.067, 15.723], [8.64, 3.832, 15.807], [0.176, 3.862, 12.233], [8.752, 9.511, 11.736], [-0.407, 1.587, 15.414], [8.354, 3.41, 10.886], [6.725, 5.84, 11.995], [0.728, 3.448, 17.262], [8.149, 3.867, 13.055], [4.016, 8.074, 14.48], [4.133, 1.649, 15.432], [2.145, 4.682, 15.999], [0.866, 0.049, 14.489], [7.53, 9.523, 15.639], [2.713, 0.067, 15.145], [1.744, 10.003, 12.717], [8.294, 7.464, 11.339], [9.004, 6.421, 13.24], [9.812, 3.195, 14.12]]}, "run_times": ["melt and quench of 2 cells with the learned potential PET-MAD, 64 runs (164 atoms): 1,963 to 5,732 s each on 4 vCPUs (AMD EPYC, Intel Xeon).", "r²SCAN relaxation, 127 runs (164 atoms): 104 to 916 s each on 16 vCPUs (AMD EPYC, Intel Xeon).", "HSE06 single point, 4 runs (164 atoms): 477 to 692 s each on 16 vCPUs (AMD EPYC, Intel Xeon)."]}